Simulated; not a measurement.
{"formula": "TiCu6Zn6", "space_group": "Immm", "property": "Bader charges", "method": {"name": "r²SCAN, with Bader's analysis of the density", "program": "our DFT code", "known_error": "In our tests on over 100 crystals, our DFT code's and VASP's mean charges of an element differed by 0.01 e in the median, and by about 0.3 e at most, in perchlorates, where our DFT code's match a calculation with all the electrons."}, "notes": ["Sites are numbered by element in the order of the structure's list, and are given only where an element's atoms differ by 0.05 e or more.", "A Bader charge is not an oxidation state: in a salt it's usually smaller, and in an alloy it also counts how the atoms share the space.", "Our own script averages the atoms' charges, and gives any maximum of the density on a bond between two like atoms of a non-metal or metalloid to those atoms.", "Electrons between the atoms, as in an electride, count as an atom's unless the density has a maximum there.", "The remaining notes are on the crystal's structure and ground state.", "r²SCAN can give a metal moments that are too large, or that the real one lacks, and can choose the wrong order."], "values": {"mean_charges_e": {"Ti": 1.35, "Cu": -0.27, "Zn": 0.05}, "charges_of_unlike_sites_e": {"Zn1": 0.08, "Zn2": 0.09, "Zn3": -0.03}, "mean_basin_volumes_Å3": {"Ti": 12.3, "Cu": 12.8, "Zn": 13.9}}, "structure": {"cell": {"a": 4.832, "b": 8.361, "c": 8.522}, "sites": [["Ti", "2a", 0, 0, 0], ["Cu", "4h", 0, 0.2716, 0.5], ["Cu", "8k", 0.25, 0.25, 0.25], ["Zn", "4g", 0, 0.3391, 0], ["Zn", "4i", 0, 0, 0.3447], ["Zn", "4j", 0.5, 0, 0.1873]], "relaxed_in": "r²SCAN", "starting_structure": "a calculated one from the Alexandria database"}, "ground_state": {"method": "r²SCAN", "program": "our DFT code", "energy_above_hull_meV_per_atom": 50, "magnetic_order": "antiferromagnetic"}, "run_times": {"this_property": ["Our DFT code, r²SCAN single point with Bader charges (26 atoms, 250 k-points, spin-polarised): 1.9 min on 16 vCPUs (Intel Xeon)."]}}